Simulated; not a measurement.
{"formula": "ZrMoN2", "space_group": "Pnma", "property": "optical response and colour of a metal", "method": {"name": "r²SCAN", "program": "dft", "known_error": "In our tests on 21 metals, its reflectance near 633 nm missed the measured one by 4 percentage points in the median, but by 19 to 28 in copper, TiN and AuAl₂, and in an earlier test by 38 in VN."}, "notes": ["The spectrum is that of independent particles, without local fields or spin–orbit coupling. The free electrons' damping isn't calculated, but taken as 0.1 eV. The transitions between bands are smeared by 0.1 eV, and their lifetimes, which would smooth peaks and dips, are left out.", "A reflectance is a flat surface's at normal incidence, and the colour is that of its mirror reflection in daylight. They and ε are means over polarisations. The film is free-standing and has that mean ε, and the sunlight is AM1.5G. The sphere is far smaller than the wavelength, and a value for a range is a mean over photon energy. The dip is the lowest clear local minimum from 390 to 750 nm, and its place is only rough.", "The lowest plasmon is taken as the first energy at which ε₁ rises through zero with an ε₂ under 2, or under 5 if that zero is sharp. The strongest peak of energy loss can lie far higher. Over 8 eV ε₁ often grazes zero, so the plasmon can be many eV wide, and another zero could have counted. Its energy hasn't been tested against measurement."], "structure": {"cell": {"a": 5.521, "b": 3.051, "c": 10.464}, "sites": [["Zr", "4c", 0.088, 0.25, 0.1522], ["Mo", "4c", 0.4293, 0.25, 0.9072], ["N", "4c", 0.1602, 0.25, 0.7548], ["N", "4c", 0.277, 0.25, 0.5]], "relaxed_in": "r²SCAN", "starting_structure": "a calculated one from the Alexandria database"}, "values": {"unscreened_plasma_energy_of_free_electrons_eV": 2.84, "least_unscreened_plasma_energy_over_polarisations_eV": 2.54, "polarisation_of_plasmon_and_onset": "along b", "lowest_plasmon_eV": 14.99, "interband_onset_eV": null, "reflectance_percent": {"450 nm": 43, "550 nm": 44, "633 nm": 41, "650 nm": 41}, "permittivity_at_633_nm": {"ε1": 12, "ε2": 13}, "dip_in_reflectance": {"wavelength_nm": 440, "reflectance_percent": 43}, "interband_ε2": {"0.5 eV": 51, "0.75 eV": 19, "1 eV": 15, "1.25 eV": 12, "1.5 eV": 11, "2 eV": 13, "3 eV": 16, "5 eV": 8.3}, "colour_CIELAB": {"L*": 72, "a*": -4, "b*": 0, "C*": 4}, "sunlight_absorbed_by_an_opaque_piece_percent": 54, "daylight_through_a_10_nm_film_percent": 26, "width_of_hyperbolic_range_eV": 0.0, "absorption_of_a_small_sphere_in_water_um2_per_um3": {"400 to 700 nm": 8.9, "700 to 1350 nm": 6.1}, "mean_interband_ε2_from_800_to_2500_nm": 18}, "ground_state": {"method": "r²SCAN", "program": "dft", "energy_above_hull_meV_per_atom": 0, "magnetic_order": "none"}, "notes_on_the_results": {"notes": ["The free electrons' plasma energy is 2.84 eV (2.5 along a, 3.3 along b and 2.7 along c). The plasmon is given for light polarised along b, where the crystal conducts best. That polarisation's ε₁ first rises through zero at 1.29 eV, but with an ε₂ of 13 that is too damped to count as a plasmon. The lowest zero that is sharp, or has little loss, is the plasmon at 14.99 eV.", "Up to 8 eV, the mean ε₂ of the transitions between bands has a local peak of 20 at 2.4 eV. For light polarised along b, the ε₂ of the transitions between bands is already over 1 at 0.3 eV, the lowest energy that is looked at, so no onset is given. A clear window, in which it stays under 1 just above the plasmon, is looked for only where the plasmon lies under 5 eV.", "At 633 nm, by axis, ε is 11 + 6.3i along a, 9.9 + 15i along b and 15 + 16i along c. Depending on the polarisation, it reflects 33% along a, 44% along b and 46% along c, a contrast of 13 points.", "Between 0.5 and 5 eV, a small sphere of it in water absorbs with its most prominent peak at 1.40 eV, where its cross-section for each volume is 6.8 μm² per μm³ and ε is 3.4 + 12i for the polarisation that absorbs most. By 5 eV that cross-section has risen further, to 37. The sphere's plasmon needs ε₁ near −3.5 and a small ε₂.", "From 3.12 eV to 4.77 eV, ε₁ is negative for one polarisation and positive for another, and that is the widest of several such stretches. But to count as hyperbolic it has to be larger in size than ε₂ in both, and no such range is 0.05 eV wide. Within that stretch it comes nearest at 3.48 eV, where ε is 10 + 10i along a, 2.7 + 22i along b and −5.5 + 13i along c."]}, "run_times": {"this_property": ["r²SCAN single point with independent-particle optics (16 atoms, 360 k-points, 99 empty bands): 15 min on 16 vCPUs (AMD EPYC)."]}}